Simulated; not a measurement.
{"formula": "Sr3MgIrO6", "space_group": "R-3c", "property": "dielectric response", "method": {"name": "PBEsol+U (U = 2.5 eV on Ir) perturbation theory, at 0 K, in its magnetic order and averaged over that order's domains", "program": "dft", "known_error": "In our tests of PBEsol on magnetic insulators, nearly all with a U, the electronic permittivity was typically 17% above the measured one (17 crystals, whose mean errors ran from 5 to 40%), and the static one typically 15% off, mostly too high, and at worst by about 43% (19, many measured at room temperature), but no tested crystal had a moment on a 4d or 5d metal."}, "notes": ["Those differ slightly, which adds to the error of any difference between the runs, and can by itself fail a check.", "The indices and the reflectance, at normal incidence, hold well below the gap and above the vibrations, and the polarisability is by Clausius and Mossotti's relation. A single permittivity is a mean over directions, and the single index and the reflectance follow from the mean electronic permittivity. The principal indices are listed lowest first, and the birefringence is their spread.", "Tensors have x along a and y in the plane of a and b, and a Born tensor is that of the atom at its site's listed position, with a row for each direction of the field.", "The listed frequencies are harmonic, at Γ and transverse, with each degenerate set given once. Stability away from Γ wasn't calculated.", "The remaining notes are on the crystal's structure and ground state.", "The ground state's two gaps alone don't show whether spin–orbit coupling has inverted the bands.", "The magnetic orders were compared without spin–orbit coupling, which is strong on Ir, and can change which is lowest.", "r²SCAN can choose the wrong magnetic order, or give one to a crystal that really has none."], "caution": "Some of these results are doubtful; see the notes after them.", "values": {"static_permittivity": 14.6, "electronic_permittivity": 6.41, "ionic_permittivity": 8.21, "refractive_index": 2.53, "principal_refractive_indices": [2.331, 2.331, 2.89], "birefringence": 0.559, "reflectance_below_the_gap": 0.188, "electronic_polarisability_Å3_per_formula_unit": 22.5, "static_permittivity_tensor": [[13.7, 0, 0], [0, 13.7, 0], [0, 0, 16.4]], "electronic_permittivity_tensor": [[5.43, 0, 0], [0, 5.43, 0], [0, 0, 8.35]], "born_charges_e": [{"site": "Sr", "mean": 2.68, "tensor": [[2.75, 0, 0], [0, 2.94, 0.37], [0, 0.34, 2.34]]}, {"site": "Mg", "mean": 1.85, "tensor": [[1.26, 0, 0], [0, 1.26, 0], [0, 0, 3.02]]}, {"site": "Ir", "mean": 2.75, "tensor": [[2.51, -0.04, 0], [0.04, 2.51, 0], [0, 0, 3.25]]}, {"site": "O", "mean": -2.11, "tensor": [[-1.74, 0.46, -0.31], [0.39, -2.37, 0.7], [-0.35, 0.74, -2.21]]}], "infrared_active_frequencies_cm-1": [121, 121, 124, 136, 160, 184, 249, 257, 311, 331, 353, 367, 374, 380, 523, 530, 566], "permittivity_that_each_adds": [0.01, 0.34, 0.01, 0.74, 2.39, 1.07, 0.21, 0.0, 0.09, 0.49, 0.58, 0.17, 0.27, 0.57, 0.14, 0.46, 0.67], "other_optical_frequencies_cm-1": [114, 116, 124, 144, 153, 165, 170, 190, 202, 210, 215, 224, 287, 289, 300, 327, 366, 377, 407, 453, 566, 584, 608, 611, 648], "highest_polar_longitudinal_frequency_cm-1": 635}, "structure": {"cell": {"a": 9.643, "c": 11.096}, "sites": [["Sr", "18e", 0.3649, 0, 0.25], ["Mg", "6a", 0, 0, 0.25], ["Ir", "6b", 0, 0, 0], ["O", "36f", 0.0205, 0.1718, 0.3847]], "relaxed_in": "r²SCAN", "starting_structure": "a calculated one from the Materials Project"}, "ground_state": {"method": "r²SCAN", "program": "dft", "energy_above_hull_meV_per_atom": 0, "magnetic_order": "ferromagnetic", "kind_of_order_is_decided_in_this_method": false}, "notes_on_the_results": {"notes": ["In r²SCAN the gap is under 0.3 eV, so the crystal was relaxed again in PBEsol+U, with a U of 2.5 eV on Ir. These results are for that crystal, and the structure that is given is the one from which it began. The new cell is 1.6% smaller, and its gap on the k-mesh is 0.31 eV.", "The least direct gap is only 0.43 eV in PBEsol+U, whose gaps are usually too narrow, so the electronic permittivity and the figures that follow from it may be too large. In our tests r²SCAN's ε∞ was 7% above measurement in GaAs, but 29% in Cu₂O, whose band edge has d states.", "Of the 8.21 that the ions add to the mean permittivity, 2.39 comes from the vibration at 160 cm⁻¹ (kinetic energy 51% Sr and 40% Ir), 1.07 from that at 184 cm⁻¹ (81% Sr and 11% Ir) and 0.74 from that at 136 cm⁻¹ (72% Sr and 18% Ir). The lowest vibration that adds 0.1 or more is at 121 cm⁻¹ (80% Sr and 16% Ir), and adds 0.34. The polar vibrations' mean frequency, weighted by what each adds and taken over inverse squares, is 196 cm⁻¹.", "The lowest optical vibration's kinetic energy is 95% Sr, and the highest one's 100% O.", "Spin–orbit coupling may invert the bands, and these values, which leave it out, could then be far off.", "With so narrow a gap the electronic permittivity can be far off.", "The structure's symmetry forbids piezoelectricity.", "A separate calculation in HSE06, on the structure that is given, gave a mean electronic permittivity of 4.21. HSE06 was usually the nearer to measurement in our tests on magnets, so this record's electronic permittivity and indices may be too high by more than its known error says. But with so narrow a gap HSE06's can be far off too.", "The remaining notes are on the crystal's structure and ground state.", "The magnetic order is undecided, since the lowest states are too close to rank with confidence.", "A distortion to a lower symmetry strains the crystal by up to 1.1% and shifts atoms by up to 0.05 Å, which is averaged out in the structure that is given.", "Without a U, the gap in r²SCAN of a compound with moments on an open d shell can be several times too narrow."]}, "run_times": {"this_property": ["PBEsol+U single point, 8 runs (22 atoms, spin-polarised): from 10 s (16 k-points, light settings) to 27 s (32 k-points) on 4 vCPUs (AMD EPYC), summing to 2.3 min.", "PBEsol+U single point (22 atoms, 128 k-points, spin-polarised): 37 s on 16 vCPUs (Intel Xeon).", "PBEsol+U search for the lowest filling of the orbitals, 2 runs (22 atoms, 12 k-points, spin-polarised, light settings): 11 to 60 s each on 4 vCPUs (AMD EPYC).", "PBEsol+U single point, 2 runs (22 atoms, spin-polarised): 17 s (16 k-points, light settings) and 43 s (32 k-points) on 4 vCPUs (AMD EPYC).", "PBEsol+U relaxation, 2 runs (22 atoms, spin-polarised): 15 s (128 k-points, 2 steps) and 31 s (75 k-points, 8 steps) on 16 vCPUs.", "PBEsol+U single point with band energies, 2 runs (22 atoms, 128 k-points, spin-polarised): 13 s (bands at 15 k-points) and 27 s (bands at 115 k-points) on 16 vCPUs (AMD EPYC).", "PBEsol+U DFPT Γ-point phonons, permittivity and Born charges with their ground state (22 atoms, 128 k-points, 360-point k-mesh for the field's response in a reduced basis, spin-polarised): 43 min on 32 vCPUs (AMD EPYC).", "Together these used 24 vCPU-hours."]}}